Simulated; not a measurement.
{"material": "P6₃/mmc Hf₂S(0001) on Fddd TiSi₂(111)", "family": "joints between two conductors", "design": {"substrate": "TiSi2", "film": "Hf2S", "fit": 1}, "method": "One abrupt interface between two stoichiometric slabs in vacuum, at 0 K, with the film strained to the substrate. Indices are on the axes of each space group's standard setting. Each crystal was relaxed beforehand in r²SCAN+rVV10 in VASP. The learned potential PET-MAD ranked its faces and endings, and with D3 chose the arrangement, and but for magnetic metals and some other magnets set the film's thinning and inner displacements and each slab's far face, which DFT holds as they are. r²SCAN+rVV10 in our DFT code (PAW, 480 eV, dipole correction) relaxed up to 6 Å on each side of the interface, and the same atoms of each slab alone, for up to three pairs of endings. The values are those of the pair with the highest work of separation less the cost of its two cuts, which is the potential's less what the bare slabs gain in DFT.", "check_against_measurements": {"summary": "The works were compared with published values for 30 pairs. The 6 pairs of solid elements, whose values rest on estimated surface energies, were 0.27 J/m² off (root mean square), but the 24 of a metal on a carbide, nitride or boride, mostly measured as liquid drops and then raised by 28% (the median by which the solid metals' calculated surface energies exceed their liquids' measured surface tensions), were 1.3 J/m² too high on average, and their differences hardly beat predicting none (1.15 against 1.26 J/m²). The work functions of 41 faces, nearly all of elements, were 0.31 eV off, and 0.11 eV too low on average. Works between other compounds, and the distance, are unchecked. About a fifth of the library was added after this comparison: most of its magnets, ordered alloys and semimetals, every crystal of over 24 atoms, and those with Pr, Nd or a noble gas.", "properties": {"work of separation": {"bar": "missed, with an error in a change of 1.18 J/m², against a bar of 0.45 and 1.44 for predicting no change", "least_change_taken_as_resolved": "1.45 J/m²"}, "contact potential": {"bar": "missed, with an error in a change of 0.41 eV, against a bar of 0.30 and 0.82 for predicting no change", "least_change_taken_as_resolved": "0.45 eV"}}}, "warnings": ["Nothing tests how far the two crystals would react in time, or whether this interface could be grown. Other faces, endings or oxygen contents can give very different values."], "caution": "Some of these results are doubtful; see the notes after them.", "substrate": {"formula": "TiSi2", "space_group": "Fddd", "lattice_lengths_A": [4.777, 8.226, 8.508], "face": "(111)", "cells_in_the_ending": 1, "outer_planes_before_relaxing": "Si, Si at 0.9 Å, Ti at 1.3 Å, Ti at 2.2 Å (the cut goes through a plane of Si₂, and leaves it partly filled, with Si)", "on_the_relaxed_bare_face": "each element's outermost atom lies at a depth of 0.0 Å for Si and 1.0 Å for Ti", "bare_work_function_eV": 4.57}, "film": {"formula": "Hf2S", "space_group": "P6_3/mmc", "lattice_lengths_A": [3.366, 3.366, 11.71], "face": "(0001)", "cells_in_the_ending": 1, "outer_planes_before_relaxing": "Hf, Hf at 2.3 Å", "on_the_relaxed_bare_face": "each element's outermost atom lies at a depth of 0.0 Å for Hf and 4.1 Å for S", "note": "The lattice lengths are the unstrained crystal's, and the bare levels the strained film's.", "bare_work_function_eV": 4.51}, "fit": "7 cells of Hf₂S(0001) on 3 of TiSi₂(111), with [1-100] along [01-1], in 67.5 Å² and 114 atoms; the film is strained by +1.8% and −3.5% in the plane and +0.4% along its normal", "values": {"work_of_separation_J_per_m2": 3.67, "shortest_distance_across_A": 2.57, "contact_potential_eV": -0.05}, "standard_errors": {}, "definitions": {"work_of_separation_J_per_m2": "The energy to part the interface into two relaxed slabs, with the film still strained.", "shortest_distance_across_A": "The shortest distance between an atom of the substrate and one of the film.", "contact_potential_eV": "The film's work function less the substrate's, on the bare faces that join."}, "search": ["the learned potential PET-MAD, with D3's dispersion, relaxed 32 placings of 2 pairs of endings, and has a work of separation of 3.98 J/m² for this one", "TiSi₂ ends, before relaxing and in one cell of its face, in Si, Si at 0.9 Å, Ti at 1.3 Å, Ti at 2.2 Å (the cut goes through a plane of Si₂, and leaves it partly filled, with Si)", "Hf₂S ends, before relaxing and in one cell of its face, in Hf, Hf at 2.3 Å"], "other_endings": [], "bonding": "shortest distance across 2.57 Å (Hf–Si, the film's atom first); contacts within 1.17 times their covalent radii and 0.7 Å of both atoms' shortest: Hf–Si 26.7 per nm² at 2.57–3.02 Å, Hf–Ti 5.9 per nm² at 2.84–3.14 Å", "structure": {"cell_A": [[-3.557, 4.729, 0.0], [-10.712, -4.729, 0.0], [0.0, 0.0, 40.32]], "symbols": "Si Si Ti Ti Si Si Si Si Ti Ti Si Si Si Si Ti Ti Si Si Si Si Ti Ti Si Si Si Si Ti Ti Si Si Si Si Ti Ti Si Si Si Si Ti Ti Si Si Si Si Ti Ti Si Si Si Si Ti Ti Si Si Si Si Ti Ti Si Si Si Si Ti Ti Si Si Si Si Ti Ti Si Si S Hf Hf S Hf Hf S Hf Hf S Hf Hf S Hf Hf S Hf Hf S Hf Hf S Hf Hf S Hf Hf S Hf Hf S Hf Hf S Hf Hf S Hf Hf S Hf Hf", "substrate_atoms": 72, "positions_from_the_learned_potential_A": [[-7.12, -0.76, 7.39], [-4.62, 2.03, 7.97], [-4.69, -0.42, 8.31], [-7.08, 1.54, 9.11], [-2.27, -0.97, 9.72], [-4.67, 0.94, 10.45], [-4.74, -1.56, 10.73], [-7.14, 0.41, 11.7], [-5.88, 2.58, 12.01], [-4.71, -0.22, 12.92], [-8.25, 1.99, 13.24], [-2.32, -0.83, 14.17], [-5.94, 1.4, 14.45], [-4.76, -1.41, 15.38], [-8.29, 0.79, 15.7], [-5.92, 2.71, 16.63], [-5.88, 0.17, 16.96], [-8.26, 2.12, 17.92], [-3.59, -0.39, 18.15], [-5.96, 1.54, 19.01], [-4.74, 3.8, 19.37], [-8.31, 0.92, 20.36], [-6.97, 3.18, 20.82], [-5.86, 0.96, 21.38], [-2.36, -0.76, 7.39], [-10.58, -2.7, 7.97], [-3.5, 4.31, 8.31], [-2.32, 1.54, 9.11], [-11.79, -0.97, 9.72], [-10.62, -3.79, 10.45], [-3.54, 3.17, 10.73], [-2.38, 0.41, 11.7], [-11.84, -2.15, 12.01], [-3.52, 4.51, 12.92], [-3.49, 1.99, 13.24], [-11.83, -0.83, 14.17], [-1.18, 1.4, 14.45], [-3.56, 3.32, 15.38], [-3.54, 0.79, 15.7], [-11.87, -2.01, 16.59], [-1.13, 0.18, 16.9], [-3.52, 2.11, 17.87], [-13.12, -0.4, 18.06], [-1.21, 1.57, 18.88], [-10.7, -0.97, 19.52], [-3.51, 0.96, 20.26], [-2.48, 3.19, 20.58], [-1.04, 1.05, 21.2], [-11.87, -0.76, 7.39], [-9.38, 2.03, 7.97], [-9.45, -0.42, 8.31], [-8.28, -3.19, 9.11], [-7.03, -0.97, 9.72], [-9.42, 0.94, 10.45], [-9.49, -1.56, 10.73], [-11.9, 0.41, 11.7], [-7.08, -2.15, 12.01], [-9.47, -0.22, 12.92], [-9.45, -2.74, 13.24], [-7.07, -0.83, 14.17], [-10.69, 1.4, 14.45], [-9.51, -1.41, 15.38], [-9.49, -3.94, 15.7], [-7.12, -2.01, 16.63], [-10.62, 0.16, 16.91], [-9.46, -2.58, 17.87], [-8.32, -0.38, 18.21], [-10.72, 1.51, 18.89], [-5.89, -1.02, 19.61], [-9.5, -3.86, 20.13], [-8.61, -1.54, 20.95], [-10.71, 1.37, 21.23], [-6.14, 0.28, 32.93], [-7.29, 1.84, 31.38], [-7.92, 0.03, 28.97], [-6.01, 0.26, 27.2], [-7.96, 0.03, 25.5], [-7.53, 1.86, 23.21], [-9.2, 1.63, 32.93], [-6.78, -1.54, 31.38], [-10.98, 1.38, 28.97], [-9.1, 1.59, 27.21], [-10.97, 1.4, 25.38], [-6.8, -1.23, 22.98], [-11.75, -0.39, 32.93], [-9.34, -3.56, 31.38], [-13.53, -0.65, 28.97], [-11.63, -0.43, 27.17], [-13.55, -0.64, 25.41], [-9.45, -3.48, 22.96], [-8.7, -1.74, 32.93], [-9.84, -0.19, 31.38], [-10.47, -2.0, 28.97], [-8.56, -1.81, 27.19], [-10.49, -2.01, 25.46], [-9.8, -0.26, 23.09], [-3.59, 2.31, 32.93], [-4.73, 3.87, 31.38], [-5.37, 2.05, 28.97], [-3.45, 2.25, 27.15], [-5.33, 2.05, 25.34], [-4.66, 3.47, 22.54], [-11.25, -3.77, 32.93], [-12.39, -2.21, 31.38], [-2.31, 0.7, 28.97], [-11.11, -3.83, 27.2], [-2.23, 0.64, 25.42], [-12.45, -2.13, 23.15], [-3.09, -1.07, 32.93], [-4.23, 0.49, 31.38], [-4.87, -1.32, 28.97], [-2.94, -1.14, 27.18], [-4.91, -1.3, 25.51], [-4.02, 0.28, 23.08]], "relaxed_positions_A": [[-7.12, -0.76, 7.39], [-4.62, 2.03, 7.97], [-4.69, -0.42, 8.31], [-7.08, 1.54, 9.11], [-2.27, -0.97, 9.72], [-4.67, 0.94, 10.45], [-4.74, -1.56, 10.73], [-7.14, 0.41, 11.7], [-5.88, 2.58, 12.01], [-4.71, -0.22, 12.92], [-8.25, 1.99, 13.24], [-2.32, -0.83, 14.17], [-5.94, 1.4, 14.45], [-4.76, -1.41, 15.38], [-8.29, 0.79, 15.7], [-5.94, 2.71, 16.63], [-5.89, 0.17, 16.96], [-8.29, 2.14, 17.93], [-3.58, -0.38, 18.17], [-5.96, 1.52, 19.03], [-4.77, 3.78, 19.41], [-8.29, 0.92, 20.37], [-7.03, 3.21, 20.85], [-5.88, 1.09, 21.44], [-2.36, -0.76, 7.39], [-10.58, -2.7, 7.97], [-3.5, 4.31, 8.31], [-2.32, 1.54, 9.11], [-11.79, -0.97, 9.72], [-10.62, -3.79, 10.45], [-3.54, 3.17, 10.73], [-2.38, 0.41, 11.7], [-11.84, -2.15, 12.01], [-3.52, 4.51, 12.92], [-3.49, 1.99, 13.24], [-11.83, -0.83, 14.17], [-1.18, 1.4, 14.45], [-3.56, 3.32, 15.38], [-3.54, 0.79, 15.7], [-11.89, -2.02, 16.6], [-1.14, 0.17, 16.89], [-3.54, 2.12, 17.88], [-13.11, -0.4, 18.1], [-1.22, 1.54, 18.88], [-10.73, -1.01, 19.58], [-3.52, 0.96, 20.31], [-2.54, 3.19, 20.68], [-1.01, 1.19, 21.18], [-11.87, -0.76, 7.39], [-9.38, 2.03, 7.97], [-9.45, -0.42, 8.31], [-8.28, -3.19, 9.11], [-7.03, -0.97, 9.72], [-9.42, 0.94, 10.45], [-9.49, -1.56, 10.73], [-11.9, 0.41, 11.7], [-7.08, -2.15, 12.01], [-9.47, -0.22, 12.92], [-9.45, -2.74, 13.24], [-7.07, -0.83, 14.17], [-10.69, 1.4, 14.45], [-9.51, -1.41, 15.38], [-9.49, -3.94, 15.7], [-7.13, -2.02, 16.64], [-10.64, 0.16, 16.91], [-9.47, -2.57, 17.89], [-8.31, -0.39, 18.24], [-10.69, 1.49, 18.94], [-5.92, -1.02, 19.67], [-9.44, -3.89, 20.2], [-8.65, -1.49, 21.04], [-10.64, 1.51, 21.32], [-6.26, 0.34, 32.97], [-7.4, 1.9, 31.41], [-8.03, 0.09, 29.0], [-6.13, 0.33, 27.25], [-8.07, 0.11, 25.56], [-7.76, 1.95, 23.18], [-9.31, 1.7, 32.97], [-6.9, -1.48, 31.41], [-11.09, 1.44, 29.0], [-9.22, 1.66, 27.26], [-11.07, 1.48, 25.43], [-6.91, -1.04, 23.06], [-11.87, -0.33, 32.97], [-9.45, -3.5, 31.41], [-13.64, -0.59, 29.0], [-11.75, -0.35, 27.21], [-13.67, -0.55, 25.44], [-9.53, -3.37, 23.0], [-8.81, -1.68, 32.97], [-9.95, -0.12, 31.41], [-10.59, -1.94, 29.0], [-8.68, -1.75, 27.26], [-10.58, -1.95, 25.53], [-9.94, -0.24, 23.15], [-3.71, 2.37, 32.97], [-4.85, 3.93, 31.41], [-5.48, 2.12, 29.0], [-3.58, 2.32, 27.19], [-5.46, 2.11, 25.39], [-4.77, 3.63, 22.55], [-11.36, -3.71, 32.97], [-12.5, -2.15, 31.41], [-2.43, 0.76, 29.0], [-11.22, -3.77, 27.26], [-2.35, 0.67, 25.49], [-12.53, -2.17, 23.24], [-3.2, -1.01, 32.97], [-4.34, 0.55, 31.41], [-4.98, -1.26, 29.0], [-3.05, -1.08, 27.23], [-5.02, -1.24, 25.57], [-4.12, 0.34, 23.15]], "largest_force_eV_per_A": 0.043}, "notes_on_the_results": {"warnings": ["The joined cell has rearranged, moving an atom of Si in TiSi₂ by 1.2 Å, and another search could end elsewhere."]}, "run_times": ["structure search with the learned potential PET-MAD and D3 (114 atoms): 143 s on 16 vCPUs (AMD EPYC).", "r²SCAN+rVV10 relaxation of a slab in our DFT code, 3 runs (42 to 114 atoms): 49 to 641 s each on 16 vCPUs (Intel Xeon).", "r²SCAN+rVV10 single point of a slab in our DFT code, 3 runs (42 to 114 atoms): 53 to 350 s each on 16 vCPUs (Intel Xeon)."]}